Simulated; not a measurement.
{"material": "amorphous SiO₂/largely crystalline HfO₂ with an oxide layer of Sn, at 10.9×10¹⁴ cations/cm²", "family": "thinner and thicker dipole layers between amorphous silica and largely crystalline hafnia", "design": {"dopant": "Sn", "codopant": null, "share": 50, "cations": 12}, "added_cations_1e14_per_cm2": {"Sn": 10.88}, "method": "Learned potentials made this structure. NEP89 quenched the two films, and PET-MAD relaxed them, and then, with every mass set to 25 u, melted the middle of the stack at 5000 K, held it at 3200 K for 4.5 ps, cooled it to 1400 K in 9 ps and then to 100 K, and relaxed it. r²SCAN at 500 eV (PAW, Γ point, dipole correction) then relaxed it for up to 12 steps, towards 0.12 eV/Å. Atoms tagged 0 stayed where the potentials put them, and those tagged 2 moved as one body. The undoped stacks' and crystalline oxides' values were calculated beforehand in the DFT code, with the same PAW files. A threshold shift is the vacuum step of a blank, which is the same stack with a layer of HfO₂, less this stack's. The blank's layer has as many cations as this one. What HSE06 adds to the blank is taken from a blank with eight. No cell was tested for whether bonds still join the silica to the hafnia.", "check_against_measurements": "At this dose the method failed its check. With La, Al and Y, mean shifts from the blank were 0.37 V off, where predicting no shift gives 0.29, though the three came out in the measured order. From the stack with no layer, which wasn't the check's zero, they were 0.20 V off. The measured values were interpolated or scaled from other doses, and the other elements and quantities are unchecked at this one. No measured shift was compared for Sn.", "limits": "There is no silicon channel, gate metal or fixed charge, and the layer was put at the interface by hand. The potentials have no explicit long-range electrostatics. PET-MAD's energies favour large dipoles more than r²SCAN's do, so it probably exaggerates differences between layers. The slab's free faces can set its gap. The melt's height is fixed by an assumed volume for each oxide, which the added thickness mostly repeats.", "note": "This is one small glass. Its step scatters from glass to glass by 0.6 to 1.2 V, depending on the layer, so only the mean of many is a prediction. A state's shares are as the DFT code divides it among the atoms, and another division would give other shares.", "zero_of_the_shifts": "The blank only adds HfO₂ to HfO₂, which should shift nothing, yet its vacuum step lies 0.41 ± 0.05 V from that of the stack with no layer, for an unknown cause. So the zero of these shifts is unsure by about that much, and those from the blank were mostly more negative than the measured ones.", "threshold_shift_of_all_cells_V": {"mean": 0.073, "standard_error": 0.07, "cells": 122, "mean_from_the_stack_with_no_layer": 0.473}, "r2SCAN": {"vacuum_step_hafnia_less_silica_eV": -1.676, "slab_gap_eV": 2.379, "highest_filled_state_shares": {"O": 0.96, "Si": 0.01, "Hf": 0.01, "Sn": 0.02}, "lowest_empty_state_shares": {"O": 0.6, "Si": 0.02, "Hf": 0.02, "Sn": 0.37}, "threshold_shift_V": 0.607, "largest_force_left_eV_per_angstrom": 0.115, "dopants": {"Sn": {"effective_coordination_number": 4.95, "oxygen_bond_angstrom": 2.026, "share_of_its_oxygens_on_Si": 0.39, "share_of_its_oxygens_on_Hf": 0.33}}, "Si_O_Si_bridges": 41, "oxygens_on_one_Si": 14, "O_O_bonds": 0}, "HSE06_on_that_structure": {"vacuum_step_hafnia_less_silica_eV": -1.739, "slab_gap_eV": 3.448}, "structure_from_the_learned_potentials": {"cell_angstrom": [10.5, 10.5, 31.0], "elements": "O O Si O Si O Si O O O O Si O Si O O Si O O O O O O Si O O O O Si O O O Si Si Si O O Si O O Si O Si O O Si Si O O Si O Si Si O Si Si O O O O O O O O O O O Si O O Si Si O O Hf Hf O O O Hf Hf O O O O Hf Hf O Hf O Hf Hf O O O O O O O Hf Hf O O O O O O O O O Hf Hf O O O Hf Hf O O Hf O Hf O O O O Hf O Hf Hf O Hf Hf O O O O O Hf O Hf O O O Sn O O O Sn Sn O O O O O O O O O O O Sn Sn O Sn Sn Sn O O O O O Sn O Sn O Sn Sn O O", "tags": "000011001110110101010000001100001000010110110011101011110100011001001010111221221112122122212111212211112111122112121222212221112221122212121221111111111111111111111111111111111111", "positions_angstrom": [[2.664, 7.051, 7.695], [5.564, 3.476, 8.167], [6.219, 0.589, 7.197], [2.446, 10.055, 9.107], [5.478, 2.802, 11.695], [6.491, 9.761, 10.224], [6.163, 3.412, 6.666], [1.375, 8.033, 5.662], [3.285, 1.535, 14.985], [6.733, 7.101, 10.341], [10.304, 7.312, 12.388], [8.824, 4.387, 7.484], [3.045, 6.651, 12.825], [4.81, 1.3, 14.349], [7.292, 1.156, 8.309], [0.418, 5.087, 11.22], [5.41, 6.345, 6.173], [3.726, 7.102, 10.121], [6.736, 7.254, 5.863], [10.219, 2.306, 11.767], [0.376, 8.959, 7.914], [8.032, 5.595, 8.164], [9.531, 3.603, 8.724], [0.558, 3.048, 8.746], [3.46, 4.846, 8.745], [6.916, 9.828, 6.462], [7.492, 8.505, 15.613], [6.355, 1.85, 10.74], [0.179, 8.973, 6.316], [4.008, 6.889, 5.479], [3.392, 2.081, 8.767], [5.607, 4.732, 5.849], [0.82, 3.522, 11.578], [7.649, 8.38, 6.654], [3.836, 6.4, 8.622], [9.908, 4.815, 6.344], [5.872, 1.86, 6.2], [10.386, 2.463, 16.923], [5.21, 6.528, 7.771], [1.045, 7.713, 10.096], [10.006, 0.711, 11.438], [7.77, 8.082, 8.265], [3.478, 7.697, 11.661], [9.233, 6.682, 10.071], [9.162, 8.438, 6.017], [3.307, 0.58, 8.144], [7.9, 6.814, 9.228], [2.857, 7.924, 19.534], [0.353, 10.265, 10.399], [0.934, 4.253, 6.238], [2.894, 3.344, 16.79], [4.21, 3.451, 9.03], [7.184, 0.728, 9.945], [5.964, 2.311, 15.102], [1.062, 9.221, 9.377], [6.436, 8.462, 11.207], [0.987, 2.714, 5.617], [4.487, 3.52, 10.642], [1.383, 4.032, 7.768], [1.86, 5.415, 5.605], [4.829, 0.07, 7.893], [1.367, 3.029, 10.123], [8.587, 0.661, 10.692], [2.594, 0.757, 6.689], [7.766, 3.491, 6.685], [6.34, 3.927, 12.51], [0.278, 0.039, 5.809], [2.464, 6.873, 6.075], [4.972, 8.326, 11.965], [0.528, 1.597, 7.998], [0.065, 6.658, 10.944], [1.073, 1.298, 6.468], [5.108, 5.263, 19.99], [5.073, 1.743, 19.98], [8.857, 5.269, 21.392], [2.521, 8.73, 25.101], [1.05, 8.733, 23.707], [3.706, 6.182, 17.085], [9.021, 8.741, 23.5], [2.522, 1.728, 25.1], [9.032, 8.803, 21.362], [10.157, 0.0, 21.864], [2.29, 5.11, 19.535], [1.375, 10.481, 25.521], [2.419, 3.447, 21.499], [2.522, 5.226, 25.098], [10.438, 3.479, 23.985], [10.352, 5.278, 20.033], [7.775, 5.231, 25.085], [3.82, 6.978, 25.47], [5.184, 6.98, 23.995], [3.579, 1.683, 21.299], [3.818, 10.479, 25.476], [0.804, 1.179, 17.466], [0.152, 8.797, 19.937], [5.231, 8.789, 19.924], [9.021, 1.73, 23.503], [7.706, 6.994, 21.572], [1.053, 5.228, 23.702], [5.182, 10.48, 23.997], [3.613, 5.188, 21.361], [9.241, 6.077, 17.165], [4.88, 10.47, 21.83], [7.542, 1.816, 19.882], [3.767, 8.734, 23.515], [7.027, 0.073, 18.01], [10.209, 7.053, 21.824], [4.92, 3.477, 21.843], [10.332, 1.691, 19.927], [6.297, 8.731, 23.701], [5.186, 3.479, 23.994], [0.919, 3.468, 20.103], [10.198, 3.449, 21.813], [6.299, 1.728, 23.708], [9.616, 9.004, 17.319], [10.44, 6.98, 23.983], [3.698, 8.686, 21.315], [9.072, 6.983, 25.453], [6.629, 10.478, 25.519], [7.774, 8.731, 25.086], [9.025, 5.232, 23.5], [6.302, 6.997, 20.154], [1.374, 3.48, 25.521], [9.07, 10.483, 25.463], [3.771, 1.727, 23.514], [2.435, 10.381, 21.016], [1.063, 0.118, 19.499], [8.766, 2.283, 16.997], [7.776, 1.729, 25.091], [10.436, 10.483, 23.988], [3.819, 3.476, 25.47], [6.35, 0.07, 20.111], [8.882, 1.707, 21.408], [6.299, 5.231, 23.7], [6.63, 3.484, 25.516], [1.377, 6.977, 25.516], [4.94, 7.005, 21.823], [9.07, 3.482, 25.456], [1.063, 6.946, 20.152], [3.771, 5.226, 23.514], [6.29, 3.481, 20.201], [1.053, 1.731, 23.706], [6.631, 6.982, 25.514], [7.669, 10.438, 21.595], [6.174, 8.506, 14.177], [5.472, 6.605, 14.364], [7.765, 8.714, 19.676], [2.473, 8.977, 11.967], [2.958, 1.416, 17.347], [2.056, 5.037, 17.468], [10.234, 10.452, 12.867], [7.632, 5.23, 19.631], [7.33, 8.612, 12.559], [4.72, 1.903, 12.833], [3.972, 4.468, 14.516], [2.405, 1.903, 19.432], [6.424, 3.588, 18.021], [1.236, 7.016, 17.731], [2.523, 10.002, 18.005], [7.358, 4.755, 15.611], [1.832, 3.49, 12.812], [5.947, 4.44, 14.356], [10.297, 7.467, 16.321], [2.389, 6.873, 21.654], [6.73, 1.855, 17.038], [0.811, 8.83, 13.039], [7.685, 8.75, 17.575], [6.577, 7.048, 17.995], [1.699, 5.39, 15.422], [0.416, 2.781, 15.426], [5.362, 10.299, 14.38], [0.449, 3.71, 17.952], [3.436, 6.461, 14.821], [0.907, 8.227, 14.916], [7.477, 5.272, 17.508], [7.69, 3.581, 21.652], [3.088, 8.108, 17.539], [2.196, 3.365, 14.739], [4.87, 1.078, 17.297], [3.599, 8.343, 15.618]]}, "structure_after_r2SCAN": {"cell_angstrom": [10.5, 10.5, 31.0], "elements": "O O Si O Si O Si O O O O Si O Si O O Si O O O O O O Si O O O O Si O O O Si Si Si O O Si O O Si O Si O O Si Si O O Si O Si Si O Si Si O O O O O O O O O O O Si O O Si Si O O Hf Hf O O O Hf Hf O O O O Hf Hf O Hf O Hf Hf O O O O O O O Hf Hf O O O O O O O O O Hf Hf O O O Hf Hf O O Hf O Hf O O O O Hf O Hf Hf O Hf Hf O O O O O Hf O Hf O O O Sn O O O Sn Sn O O O O O O O O O O O Sn Sn O Sn Sn Sn O O O O O Sn O Sn O Sn Sn O O", "tags": "000011001110110101010000001100001000010110110011101011110100011001001010111221221112122122212111212211112111122112121222212221112221122212121221111111111111111111111111111111111111", "positions_angstrom": [[2.664, 7.051, 7.695], [5.564, 3.476, 8.167], [6.219, 0.589, 7.197], [2.446, 10.055, 9.107], [5.609, 2.859, 11.548], [6.656, 9.726, 10.13], [6.163, 3.412, 6.666], [1.375, 8.033, 5.662], [3.641, 1.545, 14.835], [6.751, 7.056, 10.319], [10.43, 7.361, 12.405], [8.824, 4.387, 7.484], [3.175, 6.732, 12.623], [5.187, 1.413, 14.201], [7.292, 1.156, 8.309], [0.446, 5.111, 11.221], [5.41, 6.345, 6.173], [3.81, 7.2, 10.036], [6.736, 7.254, 5.863], [10.326, 2.348, 11.822], [0.376, 8.959, 7.914], [8.032, 5.595, 8.164], [9.531, 3.603, 8.724], [0.558, 3.048, 8.746], [3.46, 4.846, 8.745], [6.916, 9.828, 6.462], [7.827, 8.525, 15.28], [6.291, 1.785, 10.594], [0.179, 8.973, 6.316], [4.008, 6.889, 5.479], [3.392, 2.081, 8.767], [5.607, 4.732, 5.849], [0.906, 3.561, 11.54], [7.649, 8.38, 6.654], [3.836, 6.4, 8.622], [9.908, 4.815, 6.344], [5.872, 1.86, 6.2], [10.845, 2.519, 16.585], [5.21, 6.528, 7.771], [1.085, 7.734, 10.099], [10.049, 0.77, 11.454], [7.77, 8.082, 8.265], [3.613, 7.832, 11.526], [9.263, 6.73, 10.082], [9.162, 8.438, 6.017], [3.307, 0.58, 8.144], [7.929, 6.81, 9.219], [3.466, 7.957, 19.102], [0.342, 10.25, 10.418], [0.934, 4.253, 6.238], [3.382, 3.455, 16.48], [4.21, 3.451, 9.03], [7.253, 0.722, 9.905], [6.356, 2.474, 14.838], [1.066, 9.231, 9.363], [6.561, 8.462, 11.139], [0.987, 2.714, 5.617], [4.531, 3.59, 10.615], [1.383, 4.032, 7.768], [1.86, 5.415, 5.605], [4.829, 0.07, 7.893], [1.39, 3.026, 10.093], [8.628, 0.815, 10.716], [2.594, 0.757, 6.689], [7.766, 3.491, 6.685], [6.648, 3.922, 12.211], [0.278, 0.039, 5.809], [2.464, 6.873, 6.075], [5.087, 8.445, 11.886], [0.528, 1.597, 7.998], [0.1, 6.683, 10.948], [1.073, 1.298, 6.468], [5.63, 5.377, 19.538], [5.596, 1.861, 19.532], [9.394, 5.386, 20.931], [3.085, 8.844, 24.621], [1.614, 8.847, 23.228], [4.15, 6.286, 16.62], [9.585, 8.856, 23.02], [3.086, 1.842, 24.62], [9.579, 8.9, 20.891], [10.736, 0.107, 21.345], [2.825, 5.207, 19.118], [1.939, 10.596, 25.042], [2.96, 3.559, 21.072], [3.086, 5.34, 24.618], [11.002, 3.594, 23.505], [10.898, 5.397, 19.587], [8.339, 5.346, 24.605], [4.384, 7.093, 24.991], [5.748, 7.095, 23.515], [4.117, 1.798, 20.853], [4.382, 10.594, 24.996], [1.278, 1.248, 17.123], [0.683, 8.884, 19.448], [5.774, 8.912, 19.448], [9.585, 1.845, 23.023], [8.248, 7.098, 21.138], [1.617, 5.343, 23.222], [5.746, 10.595, 23.518], [4.148, 5.306, 20.908], [9.733, 6.171, 16.8], [5.44, 10.583, 21.363], [8.056, 1.94, 19.414], [4.331, 8.849, 23.035], [7.546, 0.15, 17.604], [10.757, 7.171, 21.355], [5.46, 3.592, 21.378], [10.835, 1.825, 19.487], [6.861, 8.846, 23.222], [5.75, 3.594, 23.515], [1.448, 3.572, 19.688], [10.733, 3.568, 21.357], [6.863, 1.843, 23.228], [10.1, 9.108, 16.818], [11.004, 7.095, 23.504], [4.25, 8.799, 20.86], [9.636, 7.098, 24.973], [7.193, 10.593, 25.04], [8.338, 8.846, 24.607], [9.589, 5.347, 23.02], [6.838, 7.104, 19.718], [1.938, 3.595, 25.042], [9.634, 10.598, 24.984], [4.335, 1.842, 23.034], [2.993, 10.471, 20.564], [1.543, 0.223, 19.119], [9.229, 2.358, 16.636], [8.34, 1.844, 24.611], [11.0, 10.598, 23.508], [4.383, 3.59, 24.991], [6.868, 0.19, 19.667], [9.397, 1.83, 20.94], [6.863, 5.346, 23.221], [7.194, 3.598, 25.036], [1.941, 7.092, 25.036], [5.49, 7.126, 21.355], [9.634, 3.596, 24.976], [1.609, 7.054, 19.71], [4.335, 5.341, 23.035], [6.814, 3.602, 19.761], [1.617, 1.846, 23.226], [7.195, 7.097, 25.035], [8.229, 10.545, 21.112], [6.314, 8.567, 14.072], [5.823, 6.569, 13.975], [8.318, 8.763, 19.226], [2.628, 9.115, 11.805], [3.445, 1.504, 16.988], [2.515, 5.133, 17.098], [10.318, 10.497, 12.873], [8.159, 5.34, 19.189], [7.482, 8.607, 12.448], [4.876, 2.045, 12.743], [4.344, 4.493, 14.16], [2.92, 2.001, 19.029], [6.899, 3.706, 17.598], [1.773, 7.139, 17.376], [3.02, 10.068, 17.586], [7.834, 4.892, 15.186], [2.093, 3.542, 12.593], [6.345, 4.534, 14.031], [10.833, 7.518, 15.975], [2.928, 6.994, 21.224], [7.216, 1.944, 16.688], [0.981, 8.933, 12.845], [8.195, 8.825, 17.163], [7.027, 7.132, 17.574], [2.066, 5.468, 15.109], [0.847, 2.823, 15.085], [5.857, 10.484, 14.171], [0.921, 3.789, 17.573], [3.818, 6.479, 14.48], [1.51, 8.333, 14.658], [7.951, 5.386, 17.078], [8.229, 3.694, 21.198], [3.684, 8.227, 17.135], [2.62, 3.413, 14.455], [5.362, 1.161, 16.937], [4.339, 8.417, 15.199]]}, "run_times": ["melt and quench of 2 cells with the learned potential PET-MAD, 64 runs (180 atoms): 2,368 to 6,278 s each on 4 vCPUs (AMD EPYC, Intel Xeon).", "r²SCAN relaxation, 126 runs (180 atoms): 95 to 953 s each on 16 vCPUs (AMD EPYC, Intel Xeon).", "HSE06 single point, 4 runs (180 atoms): 495 to 912 s each on 16 vCPUs (AMD EPYC, Intel Xeon)."]}